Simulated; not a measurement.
{"formula": "K3SbTe3", "space_group": "P2_13", "property": "relaxed structure and formation energy", "method": {"name": "r²SCAN+rVV10", "program": "dft", "known_error": "On compounds with a large volume per atom in our tests, it missed measured formation enthalpies by 0.06 eV per atom and volumes by 1.7% on average. Its competing phases and elements may have used any of our builds. Put on one zero, their energies agreed within 0.13 meV per atom in nine of ten, but about one magnetic run in fifty ended in another state."}, "notes": ["A learned potential took the relaxation's first steps, and DFT finished it. No distortion of lower symmetry was looked for, except any that an order of spins or orbitals brings, so the crystal may be unstable against one.", "The values with spin–orbit coupling rest on a further run, with no atom moved. All the others leave it out.", "The hull is built from a list of measured and predicted phases of these elements, in the same method. Most of those were relaxed by a learned potential and then loosely by DFT, which in a few left the potential's cell as it was.", "A label such as K1 counts that element's sites, in the structure's order.", "The formation energy is relative to bcc K, rhombohedral Sb and trigonal Te.", "Our list of phases has no other structure of this formula, so none was compared.", "The gap in r²SCAN+rVV10 is typically 20 to 30% too narrow, by our tests.", "With spin–orbit coupling a gap in r²SCAN+rVV10 is usually too narrow, so it needn't be nearer the real one than the gap without."], "caution": "Some of these results are doubtful; see the notes after them.", "structure": {"cell": {"a": 10.303}, "sites": [["K", "4a", 0.0767, 0.0767, 0.0767], ["K", "4a", 0.3176, 0.3176, 0.3176], ["K", "4a", 0.8262, 0.8262, 0.8262], ["Sb", "4a", 0.5319, 0.5319, 0.5319], ["Te", "12b", -0.0003, 0.2258, 0.3864]], "relaxed_in": "r²SCAN+rVV10", "before_relaxation": {"source": "a measured one from the Crystallography Open Database", "space_group": "P2_13", "cell": {"a": 10.393}, "sites": [["K", "4a", 0.0779, 0.0779, 0.0779], ["K", "4a", 0.3168, 0.3168, 0.3168], ["K", "4a", 0.8232, 0.8232, 0.8232], ["Sb", "4a", 0.5318, 0.5318, 0.5318], ["Te", "12b", 0.0014, 0.2229, 0.3889]]}}, "values": {"formation_energy_eV_per_atom": -0.931, "energy_above_hull_meV_per_atom": 0, "cohesive_energy_eV_per_atom": 2.8, "band_gap_eV": 1.96, "gap_is_direct": true, "least_direct_gap_eV": 1.96, "density_g_per_cm3": 3.78, "volume_Å3_per_atom": 39.07, "magnetic_order": "none", "formation_energy_with_spin_orbit_eV_per_atom": -0.927, "band_gap_with_spin_orbit_eV": 1.77, "least_direct_gap_with_spin_orbit_eV": 1.79, "dimensions_of_bonding": 3, "is_polar": false, "nearest_neighbours_Å": {"Sb–Te": 2.8, "K–Te": 3.46}, "neighbours": {"K1": "6 Te (3 at 3.63 and 3 at 3.72 Å) [KTe₆ octahedron, angles 85 to 106°]", "K2": "6 Te (3 at 3.48 and 3 at 3.61 Å) [KTe₆ octahedron, angles 74 to 106°]", "K3": "6 Te (3 at 3.46 and 3 at 3.61 Å)", "Sb": "3 Te at 2.80 Å [SbTe₃ trigonal pyramid]", "Te": "1 Sb at 2.80 Å and 6 K at 3.46 to 3.72 Å"}, "shortest_distances_of_other_pairs_Å": {"K–Sb": 3.82, "K–K": 3.96}, "lowest_mixture_of_other_formulas": [{"formula": "K5Te3", "space_group": "I4/m", "share_of_atoms": 0.49, "formation_energy_eV_per_atom": -1.177, "structure_is_from": "the Materials Project"}, {"formula": "KSbTe2", "space_group": "R-3m", "share_of_atoms": 0.49, "formation_energy_eV_per_atom": -0.611, "structure_is_by_analogy": true}, {"formula": "Sb", "share_of_atoms": 0.02}], "energy_above_that_mixture_meV_per_atom": -56}, "measured": ["Measured at an unlisted temperature: a = 10.393 Å (Zeitschrift für Kristallographie 197, 255, 1991; COD 8104500). The relaxed volume is 2.6% smaller. In the measured cell, the relaxed fractional coordinates put every atom within 0.06 Å of its measured place.", "Measured: volume 40.09 Å³/atom (diffraction)."], "notes_on_the_results": {"notes": ["The relaxed crystal is itself among the listed phases, one from the Materials Project, and the Materials Project or the COD lists a sample in its space group.", "No moments survive from a start with parallel spins.", "The band gap is direct, at a point near k = (0.22, 0.22, 0.11). The valence bands are as high at a point near k = (0.22, 0, 0), to within 0.01 eV. The conduction bands are as low at a point near k = (0.44, 0, 0), to within 0.01 eV. Here k is in the reciprocal axes of the conventional cell.", "Its band edges weren't searched for again with spin–orbit coupling, so its gap with that may be too wide."]}, "run_times": {"relaxation_and_ground_state": ["r²SCAN+rVV10 single point, 2 runs (28 atoms): 22 s (2×2×2 k-mesh) and 75 s (3×3×3 k-mesh, spin-polarised) on 4 vCPUs (Intel Xeon 6975P-C).", "r²SCAN+rVV10 relaxation (28 atoms, 3×3×3 k-mesh, 6 steps): 20 s on 16 vCPUs (AMD EPYC).", "r²SCAN+rVV10 relaxation (28 atoms, 54 k-points, 2 steps): 3 s on one H100 GPU.", "r²SCAN+rVV10 single point with band energies (28 atoms, 3×3×3 k-mesh, bands at 20 k-points): 37 s on 16 vCPUs (AMD EPYC).", "r²SCAN+rVV10 single point with band energies (28 atoms, 3×3×3 k-mesh, bands at 19 k-points): 4 s on one H100 GPU.", "r²SCAN+rVV10 single point with band energies (28 atoms, 3×3×3 k-mesh, bands at 10 k-points): 50 s on 4 vCPUs (Intel Xeon 6975P-C).", "r²SCAN+rVV10+SOC single point with band energies, 2 runs (28 atoms, 2×2×2 k-mesh, bands at 10 k-points): 49 to 84 s each on 16 vCPUs.", "Together these used 60 vCPU-minutes and 7 s of an H100."]}}